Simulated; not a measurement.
{"fragment": "AlI", "formula": "AlI", "covered_by": "P*, 5 in the cell, or 5.5 a nm²", "face": "CoAl(110)", "about": "Part of a network of reactions for the thermal atomic layer deposition of CoAl on itself. The slab was cut from the crystal at rev-vdW-DF2's lattice (a = 2.839 Å), and is 6.2 Å thick, with its lowest 50% of atoms held and Al and Co outermost. It's the face that NiAl and RhAl have lowest in rev-vdW-DF2, and its surface energy is 5% above that of CoAl's own lowest, (210), at the middle of the film's range of chemical potentials. In rev-vdW-DF2's tests of this slab with Cl, CO and an adatom, a finer k-mesh than the energies' moved an energy of adsorption by up to 0.02 eV (0.8%), a wider cell (where the site was the same) by 0.006 eV (0.3%), and more held layers by 0.04 eV (1.9%), where the percentages are of those energies' mean size. The clean slab has no moment in rev-vdW-DF2, but r²SCAN+rVV10 has a magnetic state that is 41 meV an atom lower, which isn't used.", "method": "Plane-wave PAW DFT in our DFT code. rev-vdW-DF2 made the structures and vibrations, from starts that learned potentials proposed, and r²SCAN+rVV10, optB88-vdW and RPBE are single points on those structures. optB88-vdW is close kin to rev-vdW-DF2, so their agreement shows little. RPBE has no dispersion, so it binds large fragments too weakly, to the slab and to each other. A star marks what is adsorbed. Energies are electronic, with no zero-point energy unless they say so. PET-MAD ran with D3 dispersion. The slab is Al32Co32, with its lowest 32 atoms held, in a cell of 0.91 nm² by 25 Å, with a dipole correction. Its k-mesh is 2×2 shifted for structures and 3×3 shifted for energies, which are extrapolated from a Gaussian smearing of 0.2 eV. Each energy had a search for lower electronic states. rev-vdW-DF2's also tested for a magnet, and the other methods have spin only where it found one. In a bond or a structure the slab's atoms are marked (s) and the layer's (l), and z is from the slab's highest atom under the layer alone. Atoms count as bonded within 1.22 times the sum of their covalent radii plus 0.1 Å, and hollows of different stacking aren't told apart. Wavenumbers are with the slab held still, so by the reduced mass the stretch of a bond to one of its atoms is too low, by up to about half where that atom is much the lighter. The layer is held still too, so the stretch of a heavy atom's bond to one of its light atoms can be several times too low. The layer serves as the surface. Its atoms stay near their places in the lowest arrangement found in which all touch the slab, and none of the slab's moves by over about 1.8 Å. Each energy is taken against that layer alone. Whatever the equation names is added to the whole layer. Whether such a layer would form, or last at a process's temperature, isn't tested here.", "the_layer_alone_in_rev-vdW-DF2": {"copies_by_their_bonds": {"P to 2 Al and 2 Co": 5}}, "known_errors": ["Against 9 binding energies of H, O and small molecules on Ru, Rh and Ir, derived from measurements, the mean absolute error was 0.33 eV (29% of the mean size) in rev-vdW-DF2, 0.49 (43%) in r²SCAN+rVV10, 0.33 (29%) in optB88-vdW and 0.29 (25%) in RPBE. In rev-vdW-DF2, all of them were too strong. RPBE's error is mostly that of NH₃ and two alkanes, which it binds too weakly or not at all. In rev-vdW-DF2, 7 differences between them of over 0.2 eV (0.61 on average) were 25% off, and 100% had the right sign. So rev-vdW-DF2 missed our pass mark (0.2 eV and 25%, with differences under 50% off and 85% right in sign). Trends between faces are barely tested. No measured case had a halogen, a precursor or a large ligand, or was on Mo or a compound.", "In all 26 whole reactions that were checked against tabulated enthalpies (of metal halides, carbonyls and RuO₄), all four methods put the way from the gaseous precursor to the film too far uphill, by a mean 1.6 to 1.9 eV a molecule (47% to 57% of the mean size). Their spread doesn't show this error, and how it's shared among the steps is unknown.", "That check is of clean faces. Among spectators only two values were checked, water's binding among O on Ru and CO's barrier to burning among O on Rh (with 0.44 of a layer, against the measured 0.5), and the mean absolute error was 0.18 eV (20% of the mean size) in rev-vdW-DF2, 0.33 (37%) in r²SCAN+rVV10, 0.18 (21%) in optB88-vdW and 0.27 (30%) in RPBE. These are too few for a pass.", "A lower arrangement may exist. A fragment that is no step's reactant has seldom had such a start.", "Of 161 random states and tops on covered faces, a search twice as long from another seed found one lower by over 0.1 eV for 29 (18%), by 1.12 eV at most, and only a higher one for 25. It found one for 1 of the 2 that had none.", "In 14 random cases with no spin in the narrower cells, VASP's r²SCAN+rVV10 gave the saddles' heights over their two ends within 0.008 eV of this program's on average (1.0% of their mean size), and 0.04 eV at worst."], "search": "The learned potential PET-MAD relaxed 40 starts, and then 16 changes to the lowest. Another learned potential relaxed the lowest again, with more starts. DFT relaxed 5 of the proposed structures.", "reaction": "AlI(g) → AlI*", "its_energy_eV": {"covered": {"rev-vdW-DF2": -2.95, "r²SCAN+rVV10": -3.46, "optB88-vdW": -2.86, "RPBE": -2.44, "range": "1.02 eV, 35% of their mean size (0.60 eV without RPBE)", "signs": "agree"}, "clean": {"rev-vdW-DF2": -3.08, "r²SCAN+rVV10": -3.61, "optB88-vdW": -3.01, "RPBE": -2.67}}, "rise_from_the_clean_face_eV": {"rev-vdW-DF2": 0.13, "r²SCAN+rVV10": 0.15, "optB88-vdW": 0.14, "RPBE": 0.23, "range": "0.10 eV, 62% of their mean size (0.02 eV without RPBE)", "signs": "agree"}, "in_rev-vdW-DF2": {"bonded": "Al to 2 Al and 2 Co and 3 P", "bonded_on_the_clean_face": "Al to 2 Al and 2 Co", "bonds_to_the_slab_Å": {"Al1–Co(s)": [2.45, 2.45], "Al1–Al(s)": [2.57, 3.17], "Al1–P(l)": [2.91, 2.93, 2.93]}, "own_bonds_Å": {"Al1–I2": 2.48}, "bader_charge_e": 0.92, "bader_charges_e": {"Al1": 1.58, "I2": -0.65}, "work_function_eV": {"the_layer_alone": 5.44, "with_it": 5.53}, "moment_of_the_cell_μB": {"the_layer_alone": 2.78, "with_it": 0.0}, "wavenumbers_cm-1": "22 33 102 124 133 430", "structure_Å": "Al1 0.00 0.00 1.84; I2 -0.50 0.35 4.25; Al(s) -2.08 1.47 -0.04; Al(s) 1.23 -0.87 -0.24; Co(s) 0.40 1.46 -0.09; Co(s) -1.24 -0.86 -0.09; P(l) 1.32 2.60 1.59; P(l) -2.01 -2.11 1.59; P(l) 2.37 -1.68 1.67"}, "doubts": ["Some of these results are doubtful; see the notes after them."], "notes_on_the_results": {"doubts": ["AlI* has a moment, but r²SCAN+rVV10 would make the whole slab a magnet. So that method ran without spin, and its energy includes rev-vdW-DF2's change with spin, of -0.01 eV.", "AlI* had the program's warning on its electronic state: uncompensated moments.", "The layer alone has a moment, but r²SCAN+rVV10 would make the whole slab a magnet. So that method ran without spin, and its energy includes rev-vdW-DF2's change with spin, of -0.05 eV.", "The layer alone has a moment in RPBE that differs from rev-vdW-DF2's by over 2 μB, so that energy may include the slab's own magnetism."]}, "run_times": ["a search for a fragment's layers with the learned potential PET-MAD (84 atoms): 2,262 s on 16 vCPUs (AMD EPYC).", "anneals by molecular dynamics, and relaxations with a learned potential, and not DFT (69 atoms): 92 s on one shared H100.", "relaxations with a learned potential, and not DFT, 2 runs (69 to 71 atoms): 1 to 6 s each on one shared H100.", "rev-vdW-DF2 relaxation of a slab in our DFT code, 10 runs (69 to 71 atoms): 29 to 190 s each on 16 vCPUs (AMD EPYC, Intel Xeon).", "rev-vdW-DF2 single point on a slab in our DFT code, with a search for lower electronic states, 6 runs (69 to 71 atoms): 29 to 1,831 s each on 16 vCPUs (AMD EPYC, Intel Xeon).", "a search for a fragment's poses with the learned potential PET-MAD (71 atoms): 99 s on 16 vCPUs (AMD EPYC).", "r²SCAN+rVV10 single point on a slab in our DFT code, with a search for lower electronic states, 2 runs (69 to 71 atoms): 102 to 165 s each on 16 vCPUs (AMD EPYC).", "optB88-vdW single point on a slab in our DFT code, with a search for lower electronic states, 2 runs (69 to 71 atoms): 847 to 1,309 s each on 16 vCPUs (AMD EPYC, Intel Xeon).", "RPBE single point on a slab in our DFT code, with a search for lower electronic states, 2 runs (69 to 71 atoms): 622 to 1,370 s each on 16 vCPUs (AMD EPYC, Intel Xeon).", "rev-vdW-DF2 force constants of an adsorbate by finite differences in our DFT code (71 atoms): 464 s on 16 vCPUs (Intel Xeon)."]}